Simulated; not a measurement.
{"formula": "La3YAu2", "space_group": "Pmc2_1", "property": "electric field gradients and quadrupole couplings", "method": {"name": "r²SCAN", "program": "dft", "known_error": "These runs use's own PAW data, which differ from the ground state's."}, "notes": ["The gradients are for atoms at rest. Vzz is the tensor's principal value of largest size. A coupling is the size of eQVzz/h, for the isotope's tabulated quadrupole moment Q (Stone, IAEA, INDC(NDS)-0833, 2021). A site's number counts its element's sites in the structure's order.", "Spin–orbit coupling is left out, which can move the gradients at and beside Au. In our tests it moved some heavy elements' by next to nothing, and Bi's in Bi₂Se₃ by over half.", "At La1, La2, La3 and Y, a coarser mesh of k-points may change the gradient by up to a quarter, or by 0.04 × 10²¹ V/m² where it is small."], "caution": "Some of these results are doubtful; see the notes after them.", "values": {"sites": {"La1": {"Vzz_1e21_V_per_m2": -2.59, "asymmetry": 0.31, "isotope": "139La", "quadrupole_coupling_size_MHz": 12.9, "highest_NQR_line_MHz": 2.74}, "La2": {"Vzz_1e21_V_per_m2": 4.59, "asymmetry": 0.67, "isotope": "139La", "quadrupole_coupling_size_MHz": 22.9, "highest_NQR_line_MHz": 4.67}, "La3": {"Vzz_1e21_V_per_m2": -9.28, "asymmetry": 0.7, "isotope": "139La", "quadrupole_coupling_size_MHz": 46.2, "highest_NQR_line_MHz": 9.39}, "Y": {"Vzz_1e21_V_per_m2": -2.8, "asymmetry": 0.2}, "Au1": {"Vzz_1e21_V_per_m2": -20.1, "asymmetry": 0.84, "Vzz_axis": "along a", "isotope": "197Au", "quadrupole_coupling_size_MHz": 265, "highest_NQR_line_MHz": 147}, "Au2": {"Vzz_1e21_V_per_m2": 7.26, "asymmetry": 0.65, "Vzz_axis": "at 82° to its shortest bond (to Y)", "isotope": "197Au", "quadrupole_coupling_size_MHz": 96.0, "highest_NQR_line_MHz": 51.3}}}, "structure": {"cell": {"a": 5.153, "b": 9.466, "c": 7.279}, "sites": [["La", "2a", 0, 0.082, 0], ["La", "2a", 0, 0.3378, 0.3512], ["La", "2b", 0.5, 0.1615, 0.655], ["Y", "2b", 0.5, 0.4255, 0.006], ["Au", "2a", 0, 0.3535, 0.7742], ["Au", "2b", 0.5, 0.163, 0.2337]], "relaxed_in": "r²SCAN", "starting_structure": "a calculated one from the Alexandria database"}, "ground_state": {"method": "r²SCAN", "program": "dft", "energy_above_hull_meV_per_atom": 22, "magnetic_order": "none"}, "notes_on_the_results": {"notes": ["By Löwdin's projections in the DFT code, Au1's d orbitals hold 9.51 electrons, and dxy + dx²−y² − (dxz + dyz)/2 − dz² is 0.00, with z along the axis of Vzz; Au2's d orbitals hold 9.50 electrons, and dxy + dx²−y² − (dxz + dyz)/2 − dz² is −0.01, with z along the axis of Vzz. These counts move charge from anions to cations, so they compare only between sites with like neighbours, and to about 0.03 electron. A positive imbalance makes Vzz more positive, but uneven p orbitals, which aren't counted, often outweigh it.", "The gradient at Au1 and Au2 is less sure than the known error says. Those of linear gold(I) were 11 to 38% too small, and those of square-planar gold(III) up to 1.9 mm/s off, most of all where the measured one is near zero.", "Where the asymmetry is near 1, Vzz's sign and axis say little."]}, "run_times": {"this_property": ["r²SCAN single point with electric field gradients (12 atoms, 540 k-points): 4.4 min on 4 vCPUs (Intel Xeon).", "r²SCAN single point with electric field gradients on a coarser k-mesh as a check (12 atoms, 240 k-points): 61 s on 4 vCPUs (Intel Xeon).", "r²SCAN single point (12 atoms, 240 k-points): 30 s on 16 vCPUs (AMD EPYC).", "Together these used 30 vCPU-minutes."]}}